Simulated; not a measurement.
{"series": "Substitutional Bi at the 30° Shockley partial in diamond-cubic elements", "what_changes": "the host", "about": "These values are gathered from the members' own records, and the series may have further members that aren't given here. A pair of members is compared in the methods that have both. The methods disagree on it if two put it in opposite orders, each by more than any stated margin, and it's otherwise too close to tell if one is within that margin. Signs are counted likewise. A percentage is null where the mean size is within the margin. Agreement between methods doesn't show that they're right.", "quantities": [{"quantity": "the binding energy at the best place found, with the Fermi level at mid-gap unless a note says otherwise, in eV (positive for attraction)", "methods_and_checks": ["Plane-wave PAW DFT, on periodic arrays of dislocations 1 to 4 nm apart. r²SCAN relaxed the structures, and the other methods are single points. This kind of calculation missed its small check against measurements. In Si, r²SCAN binds neutral O 44% and neutral B 90% more strongly than measured, and neutral Au 53% more weakly, though measurements average over sites. A weaker check of sites, mostly against images of nitride alloys, passed with 9 of 10: in eight cases in GaN, AlN and diamond (four from one experiment) r²SCAN puts the solute on the observed side of the core, as its size alone would, and in GaN it picks the dislocation that gathers more Al, but not the one that gathers more Mg. Binding energies in other hosts, and the charge levels, are unchecked."], "members": [{"member": "Si", "note": "Its charge is +1 at the core and +1 in the perfect crystal.", "r²SCAN": 0.33, "HSE06": 0.32, "dielectric-dependent r²SCAN hybrid": 0.33}, {"member": "Ge", "note": "Its charge is +1 at the core and +1 in the perfect crystal. Its record lists doubts.", "r²SCAN": 0.29, "HSE06": 0.26, "dielectric-dependent r²SCAN hybrid": 0.29}], "agreement": {"margin": 0.03, "all methods": {"on_each_member's_sign": {"agree": 2, "disagree": 0}, "on_each_pair's_order": {"agree": 1, "disagree": 0}}, "HSE06 against r²SCAN": {"on_each_member's_sign": {"agree": 2, "disagree": 0}, "on_each_pair's_order": {"agree": 1, "disagree": 0}, "mean_difference": -0.02, "mean_absolute_difference_as_percent_of_the_mean_size": 6.5, "mean_absolute_difference_in_changes_between_members_as_percent_of_their_mean_size": 50.0}, "dielectric-dependent r²SCAN hybrid against r²SCAN": {"on_each_member's_sign": {"agree": 2, "disagree": 0}, "on_each_pair's_order": {"agree": 1, "disagree": 0}, "mean_difference": 0.0, "mean_absolute_difference_as_percent_of_the_mean_size": 0.0, "mean_absolute_difference_in_changes_between_members_as_percent_of_their_mean_size": 0.0}}}]}